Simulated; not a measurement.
{"formula": "CaTiN2", "space_group": "Pmmn", "property": "surface energy and band edges", "of": {"face": "(1 0 0)", "termination": "CaTiN2, with CaTiN2 at 1.82 Å beneath it as cut"}, "method": {"name": "r²SCAN on a slab, with HSE06 for the band edges that are marked so", "program": "dft", "known_error": "In our tests on ten faces, ionisation energies were on average 0.4 eV off in HSE06 and 0.8 in r²SCAN, and up to 1.1 and 1.7 too low (MgO), and seven faces' affinities 0.3 and 0.4 eV off on average, and up to 0.9 and 1.2; the surface energy is untested."}, "notes": ["The slab is bare and stoichiometric. A learned potential (PET-OMat) chose its cut and starting positions, from which r²SCAN relaxed it, with its middle held. A reconstruction may have been missed."], "structure": {"origin_choice": 2, "cell": {"a": 3.633, "b": 3.905, "c": 7.53}, "sites": [["Ca", "2a", 0.25, 0.25, 0.1503], ["Ti", "2a", 0.25, 0.25, 0.5926], ["N", "2a", 0.25, 0.25, 0.8362], ["N", "2b", 0.25, 0.75, 0.5248]], "relaxed_in": "r²SCAN", "starting_structure": "a measured one from the Crystallography Open Database", "slab": {"atoms": 40, "thickness_A": 18.2, "surface_cell": {"a": 3.9, "b": 7.53, "gamma": 90.0}}}, "values": {"surface_energy_J_per_m2": 1.33, "ionisation_energy_eV": 3.73, "electron_affinity_eV": 2.64, "ionisation_energy_hse06_eV": 4.08, "electron_affinity_hse06_eV": 2.24, "gap_at_face_eV": 1.09, "tensile_surface_stress_averaged_over_directions_N_per_m": 2.2, "outer_atoms_move_out_from_slab_middle_A": {"Ca": -0.29, "Ti": -0.02, "N": {"least": -0.38, "greatest": 0.13}}}, "ground_state": {"method": "r²SCAN", "program": "dft", "energy_above_hull_meV_per_atom": 0, "magnetic_order": "none"}, "notes_on_the_results": {"notes": ["The cut breaks 13.6 Ca–N (2.67 Å) and 6.8 Ti–N (2.02 Å) bonds per nm², besides 6.8 Ca–N (3.05 Å) contacts, for the two new faces together.", "The remaining notes are on the crystal's structure and ground state.", "At its size, the gap in r²SCAN is typically 20 to 40% too narrow, by our tests, and can be under half the real one."]}, "run_times": {"this_property": ["The learned potential PET-OMat, first guess at the structure, which DFT may not use (8 atoms): 9 s on 4 vCPUs (Intel Xeon).", "The learned potential PET-OMat, screening and relaxations of candidate slabs, 3 runs (at most 128 atoms): from 30 s (1 face) to 4.0 min (14 faces) on 16 vCPUs, summing to 5.1 min.", "r²SCAN relaxation in a fixed cell (16 atoms, 25 k-points, cell with vacuum, 4 steps): 20 s on 4 vCPUs (Intel Xeon Platinum 8488C).", "r²SCAN relaxation in a fixed cell, 5 runs (cell with vacuum): from 11 s (24 atoms, 15 k-points, 5 steps) to 26 s (40 atoms, 15 k-points, 5 steps) on 16 vCPUs, summing to 89 s.", "r²SCAN single point, 10 runs: from 4 s (8 atoms, 126 k-points) to 33 s (24 atoms, 36 k-points, cell with vacuum) on 4 vCPUs, summing to 2.7 min.", "r²SCAN single point, 2 runs (40 atoms, 18 k-points, cell with vacuum): 17 to 27 s each on 16 vCPUs (AMD EPYC).", "r²SCAN single point with band energies, 3 runs (cell with vacuum): from 22 s (24 atoms, 36 k-points, bands at 39 k-points) to 31 s (40 atoms, 18 k-points, bands at 26 k-points) on 16 vCPUs (AMD EPYC), summing to 82 s.", "r²SCAN single point with band energies, 2 runs (8 atoms, bands at 1 k-point): 6 s (128 k-points) and 6 s (64 k-points) on 4 vCPUs (AMD EPYC).", "HSE06 single point with band energies (8 atoms, 128 k-points, bands at 2 k-points): 14 s on 16 vCPUs (Intel Xeon).", "HSE06 single point, 3 runs (cell with vacuum): from 51 s (16 atoms, 16 k-points) to 3.6 min (24 atoms, 8 k-points) on 16 vCPUs (AMD EPYC), summing to 7.1 min.", "Together these used 4.5 vCPU-hours.", "These runs were for 3 cuts of its faces together."]}}